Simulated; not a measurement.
{"formula": "Y2Pt9Sn", "space_group": "P4/mmm", "property": "plasma frequency and Fermi velocity", "method": {"name": "r²SCAN", "program": "The DFT code and BoltzTraP2 26.3.1", "known_error": "In our tests on 28 metals, its plasma frequencies missed the measured ones by 13% in the median and were mostly too high, most of all in the magnets Fe and FeSn, at 1.7 and 2.6 times the measured."}, "notes": ["BoltzTraP2 interpolated the bands from 676 irreducible k-points. The sums over the Fermi surface are at 300 K, without spin–orbit coupling. The plasma frequency is Drude's, unscreened. All electrons are taken to have one mean free path λ, which isn't calculated. Correlations that make electrons heavier are left out."], "values": {"plasma_frequency_eV": 3.49, "rms_fermi_velocity_1e5_m_per_s": 3.79, "resistivity_times_mean_free_path_1e-16_ohm_m2": 17.7, "lowest_plasma_frequency_eV": 3.17, "highest_plasma_frequency_eV": 3.64, "resistivity_times_mean_free_path_along_best_axis_1e-16_ohm_m2": 16.2, "resistivity_times_mean_free_path_along_worst_axis_1e-16_ohm_m2": 21.6}, "structure": {"cell": {"a": 4.078, "c": 12.188}, "sites": [["Y", "2g", 0, 0, 0.3325], ["Pt", "1c", 0.5, 0.5, 0], ["Pt", "2e", 0, 0.5, 0.5], ["Pt", "2h", 0.5, 0.5, 0.3291], ["Pt", "4i", 0, 0.5, 0.1611], ["Sn", "1a", 0, 0, 0]], "relaxed_in": "r²SCAN", "starting_structure": "a calculated one from the Alexandria database"}, "ground_state": {"method": "r²SCAN", "program": "dft", "energy_above_hull_meV_per_atom": 0, "magnetic_order": "none"}, "notes_on_the_results": {"notes": ["The plasma frequency is 3.64 eV in the ab plane and 3.17 along c, with a root mean square of 3.49. On their own k-mesh, these sums have 0.55 states per eV and atom at the Fermi level.", "The resistivity times λ is 16.2 × 10⁻¹⁶ Ω m² in the ab plane and 21.6 along c, with a harmonic mean of 17.7."]}, "run_times": {"this_property": ["r²SCAN single point with band energies (12 atoms, 256 k-points, bands at 50 k-points): 26 s on 4 vCPUs (Intel Xeon).", "r²SCAN single point with band energies, 6 runs (12 atoms, 256 k-points): from 10 s (bands at 112 k-points) to 40 s (bands at 320 k-points) on 16 vCPUs (Intel Xeon), summing to 2.5 min.", "BoltzTraP2, band interpolation and Boltzmann transport, 4 runs (12 atoms): from 4 s (9 bands, 112 irreducible k-points) to 8 s (10 bands, 676 irreducible k-points) on 4 vCPUs (AMD EPYC), summing to 22 s.", "Together these used 42 vCPU-minutes."]}}